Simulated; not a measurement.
{"formula": "YScO3", "space_group": "Pnma", "property": "point defect", "of": {"defect": "Zr on Y's site"}, "method": {"name": "HSE06 supercell at one k-point, with the atoms held where r²SCAN left them after a search in PBEsol, and corrected for its size", "program": "VASP 6.6.1, with our DFT code for the band gap and the permittivities, and pydefect 0.10.1 for the correction", "known_error": "Twenty donors' levels were 0.13 eV from measured ones on average, but the eight deeper than 0.1 eV were 0.3 off and the worst 1.2."}, "notes": ["Charges from +1 to −3 were calculated, in a supercell of 80 atoms whose images lie 10.8 Å apart. There, at one mean-value k-point, away from Γ, VASP relaxed 19 defect structures with PBEsol, and then, with r²SCAN, the best at each charge that the defect held. A relaxation stops, often at its first step in the second functional, once it is predicted to gain under 4 meV more in the first or 8 meV in the second, and that gain is counted. One that runs out of steps may have up to 50 meV left. The size correction (after Kumagai and Oba) uses a static permittivity of 21 to 34 by axis.", "Where Zr has a partly filled d or f shell, its levels are less sure, since its structures and spins are r²SCAN's, and a hybrid too can misplace such a shell.", "Only the nearest neighbours are listed, so longer bonds may be left out.", "The remaining notes are on the crystal's structure and ground state.", "The gap in r²SCAN is typically 20 to 30% too narrow, by our tests."], "caution": "Some of these results are doubtful; see the notes after them.", "values": {"host_band_gap_eV": 6.33, "stable_charges": [1, 0, -1, -2, -3], "transition_levels": [{"charges": "+1/0", "above_valence_band_eV": 5.06, "below_conduction_band_eV": 1.27}, {"charges": "0/-1", "above_valence_band_eV": 5.46, "below_conduction_band_eV": 0.87}, {"charges": "-1/-2", "above_valence_band_eV": 5.82, "below_conduction_band_eV": 0.51}, {"charges": "-2/-3", "above_valence_band_eV": 6.01, "below_conduction_band_eV": 0.32}]}, "structure": {"cell": {"a": 5.712, "b": 7.911, "c": 5.421}, "sites": [["Y", "4c", 0.0631, 0.25, 0.4803], ["Sc", "4a", 0, 0, 0], ["O", "4c", 0.4433, 0.25, 0.6292], ["O", "8d", 0.1939, 0.5677, 0.691]], "relaxed_in": "r²SCAN", "starting_structure": "a calculated one from the Materials Project"}, "ground_state": {"method": "r²SCAN", "program": "our DFT code", "energy_above_hull_meV_per_atom": 15, "magnetic_order": "none"}, "notes_on_the_results": {"notes": ["VASP then ran HSE06 on five of the defect's structures and on the perfect cell, with the atoms held. Those are the states that were stable in r²SCAN or might become so, and the hybrid hasn't tested any other charge. The valence-band top is the perfect cell's highest level, moved by r²SCAN's step from its k-point to the true top, and the gap of 6.3 eV is HSE06's by our DFT code.", "As the Fermi level rises through the gap, the defect's charge goes from +1 to 0, then −1, then −2, then −3. (+1/0) lies 5.06 eV above the valence-band top and 1.27 eV below the conduction-band bottom. (0/−1) lies 5.46 eV above the valence-band top and 0.87 eV below the conduction-band bottom. (−1/−2) lies 5.82 eV above the valence-band top and 0.51 eV below the conduction-band bottom. (−2/−3) lies 6.01 eV above the valence-band top and 0.32 eV below the conduction-band bottom.", "Counting from the valence-band top, the study from r²SCAN's energies, in the same gap, has (+1/0) at 5.04 eV; (0/−1) at 5.32 eV; (−1/−2) at 5.65 eV; (−2/−3) at 5.85 eV.", "At a charge of +1, it has 6 O at 2.09 to 2.30 Å, where Y had 6 O at 2.22 to 2.54 Å. At a charge of 0, with one unpaired electron and 76% of the atoms' spin on one Zr, it has 6 O at 2.07 to 2.49 Å, where Y had 6 O at 2.22 to 2.54 Å, and lies 0.4 Å off the site. At a charge of −1, it has 6 O at 2.09 to 2.55 Å, where Y had 6 O at 2.22 to 2.54 Å, and lies 0.3 Å off the site, and one O atom has moved 0.7 Å away from the defect's site. At a charge of −2, with one unpaired electron and 56% of the atoms' spin on one Zr, it has 6 O at 2.16 to 2.57 Å, where Y had 6 O at 2.22 to 2.54 Å, and lies 0.3 Å off the site, and one O atom has moved 0.7 Å away from the defect's site. At a charge of −3, it has 6 O at 2.15 to 2.62 Å, where Y had 6 O at 2.22 to 2.54 Å, and lies 0.3 Å off the site, and one O atom has moved 0.8 Å away from the defect's site.", "The charge −2 is stable by only 0.09 eV, which is within this method's error, so it may not be stable at all. In the study in r²SCAN, the last electron at a charge of −3 is bound hardly more deeply, if at all, than one that traps itself in the perfect crystal, which gains 0.47 eV with its self-interaction avoided. So it may belong or pass to the host, and that charge may not be stable. HSE06 often makes so wide a gap too narrow, by a few tenths of an eV or, in the widest, by over 2 eV, so levels may lie further from one edge or both than is given, and one just inside the true gap may be missed."]}, "run_times": {"this_property": ["Our DFT code, r²SCAN single point (20 atoms, 36 k-points): 6 s on 4 vCPUs (AMD EPYC).", "Our DFT code, HSE06 single point with band energies (20 atoms, 24 k-points, bands at 1 k-point): 37 s on 16 vCPUs (AMD EPYC).", "Our DFT code, r²SCAN single point with band energies (20 atoms, 90 k-points, bands at 4 k-points): 14 s on 4 vCPUs (AMD EPYC).", "Our DFT code, r²SCAN DFPT Γ-point phonons, permittivity and Born charges with their ground state (20 atoms, 36 k-points, further k-points of its own for the field's response): 38 s on 16 vCPUs (AMD EPYC).", "pydefect, finite-size charge corrections, 24 runs: 1 to 4 s each on 4 vCPUs, summing to 54 s.", "Its runs, timed or not, include those on the perfect crystal, and the semilocal search for the defect's structures."]}}